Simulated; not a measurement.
{"formula": "Tl4V2O7", "space_group": "P-3m1", "property": "Seebeck coefficient against doping and temperature", "of": {"carriers": "electrons"}, "method": {"name": "Boltzmann equation at a constant relaxation time, on HSE06's bands with spin–orbit coupling, as our own script fitted them to its levels and r²SCAN's", "program": "The DFT code and BoltzTraP2 26.3.1", "known_error": "In our only tests with gaps over 1 eV in r²SCAN, on three oxides and TiCoSb, whose gaps reach 2.2 eV, it fell short of all 14 measured coefficients, typically by a third."}, "notes": ["BoltzTraP2 interpolated the bands from 51 k-points that symmetry leaves distinct, and misses further points near the edges by about 1 meV.", "Each mass is that of one parabolic band with as many electrons and the same conductivity or Seebeck coefficient.", "While one sign of carrier conducts, the coefficient depends on how the relaxation time changes with energy, and not on its length. The second set of values has scattering in proportion to the density of states, which in doped crystals missed measurements by more, nearly always falling short, and sometimes had the wrong sign.", "The highest power factor is sought among the dopings of 10¹⁷ to 10²¹ per cm³ that give the coefficient the carriers' own sign, and leave the Fermi level within 0.5 eV of the gap.", "Doping only moves the Fermi level in the static crystal's bands, which is crude at 10²¹ per cm³. Phonon drag and polarons are left out, and whether the crystal can be so doped or so heated isn't calculated.", "The remaining notes are on the crystal's structure and ground state.", "In our tests on thirteen oxides of pentavalent V, the gap in r²SCAN was from 13% narrower than the measured one to 30% wider, and more often wider.", "With spin–orbit coupling a gap in r²SCAN is usually too narrow, so it needn't be nearer the real one than the gap without."], "caution": "Some of these results are doubtful; see the notes after them.", "structure": {"cell": {"a": 5.955, "c": 7.734}, "sites": [["Tl", "2d", "1/3", "2/3", 0.0873], ["Tl", "2d", "1/3", "2/3", 0.5778], ["V", "2c", 0, 0, 0.2327], ["O", "1a", 0, 0, 0], ["O", "6i", 0.1556, 0.8444, 0.3014]], "relaxed_in": "r²SCAN", "starting_structure": "a measured one from the Crystallography Open Database"}, "values": {"net_doping_per_cm3": [1e+18, 1e+19, 1e+20, 1e+21], "seebeck_coefficient_microvolt_per_K": {"300 K": [-547, -348, -154, -44], "600 K": [-619, -421, -226, -85], "900 K": [-675, -477, -282, -118]}, "seebeck_coefficient_with_scattering_by_density_of_states_microvolt_per_K": {"300 K": [-521, -324, -132, -2], "600 K": [-582, -384, -187, -19], "900 K": [-624, -425, -228, -46]}, "seebeck_coefficient_by_axis_microvolt_per_K": {"a": {"300 K": [-547, -348, -154, -40], "600 K": [-617, -419, -224, -80], "900 K": [-671, -473, -278, -112]}, "c": {"300 K": [-544, -349, -183, -149], "600 K": [-775, -578, -392, -197], "900 K": [-838, -640, -441, -227]}}, "conductivity_over_relaxation_time_1e18_per_ohm_m_s": {"300 K": [0.028, 0.28, 2.6, 16], "600 K": [0.023, 0.23, 2.2, 15], "900 K": [0.018, 0.18, 1.8, 13]}, "conductivity_over_relaxation_time_by_axis_1e18_per_ohm_m_s": {"a": {"300 K": [0.042, 0.41, 3.9, 23], "600 K": [0.034, 0.34, 3.2, 22], "900 K": [0.027, 0.27, 2.6, 19]}, "c": {"300 K": [0.00047, 0.0046, 0.041, 1.5], "600 K": [0.0007, 0.007, 0.076, 1.9], "900 K": [0.0012, 0.012, 0.13, 2.0]}}, "fermi_level_above_the_conduction_band_bottom_eV": {"300 K": [-0.11, -0.05, 0.03, 0.21], "600 K": [-0.27, -0.15, -0.02, 0.19], "900 K": [-0.45, -0.27, -0.08, 0.15]}, "conductivity_mass_in_electron_masses": {"300 K": [1.0, 1.0, 1.1, 1.8], "600 K": [1.2, 1.2, 1.3, 1.9], "900 K": [1.5, 1.5, 1.6, 2.1]}, "seebeck_mass_in_electron_masses": {"300 K": [1.5, 1.5, 1.4, 1.5], "600 K": [1.3, 1.3, 1.3, 1.5], "900 K": [1.4, 1.4, 1.4, 1.5]}, "highest_power_factor_over_relaxation_time_1e10_W_per_m_K2_s": {"300 K": 6.3, "600 K": 12, "900 K": 19}, "doping_at_that_power_factor_per_cm3": {"300 K": 8e+19, "600 K": 2e+20, "900 K": 5e+20}, "seebeck_coefficient_at_that_power_factor_microvolt_per_K": {"300 K": -172, "600 K": -166, "900 K": -157}, "gap_of_these_bands_eV": 3.03}, "ground_state": {"method": "r²SCAN", "program": "dft", "energy_above_hull_meV_per_atom": 0, "magnetic_order": "none"}, "notes_on_the_results": {"notes": ["The bands are r²SCAN's, corrected by a fit to HSE06's own levels at 36 k-points. Near the edges the fit misses a point that is left out of it by about 6 meV, on average.", "The bands have a gap of 3.03 eV, against a gap of 2.48 eV in r²SCAN with spin–orbit coupling.", "Within 0.3 eV of their bottom, the conduction bands have minima at A (one valley) and at K (2 valleys, 0.19 eV higher). Valleys with a barrier of under 15 meV between them count as one.", "The values without an axis are for grains of all orientations side by side. It can conduct under 5% as well along c as it does at best, so the coefficient there is of little use."]}, "run_times": {"this_property": ["r²SCAN+SOC single point with band energies, 5 runs (13 atoms, 36 k-points): from 7 s (bands at 5 k-points) to 16 s (bands at 37 k-points) on 16 vCPUs (AMD EPYC), summing to 51 s.", "Gaussian-process model of a hybrid's correction to the bands, 3 runs: 1 to 2 s each on 4 vCPUs (AMD EPYC), summing to 4 s.", "HSE06+SOC single point with band energies, 2 runs (13 atoms, 18 k-points, light settings): 2.6 min (bands at 12 k-points) and 3.2 min (bands at 18 k-points) on 16 vCPUs (AMD EPYC).", "BoltzTraP2, band interpolation and Boltzmann transport (13 atoms, 7 bands, 51 irreducible k-points): 5 s on 4 vCPUs (AMD EPYC).", "BoltzTraP2, band interpolation and search for valleys (13 atoms, 7 bands, 51 irreducible k-points): 2 s on 4 vCPUs (AMD EPYC).", "Together these used 1.8 vCPU-hours."]}}